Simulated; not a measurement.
{"formula": "SnO2", "crystal": "SnO2", "space_group": "P4_2/mnm", "property": "how much a point defect lowers the lattice thermal conductivity", "of": {"defect": "Zn on Sn's site", "site": "2a (0, 0, 0)", "charge": -2, "unpaired_electrons": 0, "guest's_distance_from_that_site_in_r²SCAN_Å": 0.0, "masses_amu": {"Zn": 65.4, "Sn": 118.7}, "1e20_per_cm3_as_percent_of_the_atoms": 0.12}, "series": ["Defects on Sn's site in SnO2, at a charge of −2, as scatterers of heat", "Zn on Sn's site in SnO2, at each charge, as a scatterer of heat", "Zn on Sn's site in different crystals, at a charge of −2, as a scatterer of heat"], "method": {"programs": "VASP 6.6.1 for the forces, phono3py 4.13 for three-phonon scattering and the Boltzmann equation, FourPhonon 1.3 for four-phonon scattering, and our own scripts for the sum over the three lowest branches, isotope scattering (by Tamura's formula), relaxations, force constants and T-matrix", "steps": ["The defect's spin and starting structure were taken from a separate search of ours in VASP, among several structures. By that search's energies in r²SCAN, set against HSE06's band edges, this is its stable charge for Fermi levels from 1.65 to 2.85 eV above the valence-band top, in a gap of 2.85 eV.", "It was relaxed in r²SCAN in supercells of 72 and 192 sites, and from r²SCAN's structure in HSE06 and in PBEsol in 72, each at that method's own lattice constants, in a uniform background charge. Its distances and stretching constants are given for the large supercell in r²SCAN, and for the small one in the other two.", "In each of those, force constants were calculated for the guest and its first neighbours, and for any far-moved or spin-bearing atoms and their neighbours, by moves of ±0.02 Å, with symmetry used for equivalent atoms. In r²SCAN's small supercell that was done for the nearest 9 atoms, out to about the second neighbours, and every method takes the outer ones' part from there. HSE06 and PBEsol take the change from the small supercell to the large one from r²SCAN. Further out, to about 9 Å, the change in the force constants comes from the defect's strain and the pure crystal's third-order constants.", "Each phonon's rate of scattering is the T-matrix's, which holds to all orders for one defect in an endless crystal (after Mingo and others, 2010). It's averaged over the defect's orientations, multiplied by the concentration, and added to the phonon's other rates. A rate that is given for a frequency is a weighted mean over the phonons within about 12% of it, each scaled to it as the fourth power (or within about 20% and as the square, for the pure crystal's). So near a sharp resonance it can be far from the rate at that very frequency. Mass and bonds interfere, so their separate parts don't add up to the whole. A resonance here is a frequency at which one scattering channel's phase shift rises through an odd multiple of π/2, where that channel scatters as strongly as it can. It may be sharp or very broad, and is counted only if the shift goes on by at least 0.1π before it falls back. The shifts are found with the crystal's spectrum smoothed over about 0.2% of its highest frequency, so a resonance that needs a sharper feature of that spectrum, such as a flat band's edge, isn't counted. In 200 tests on coarser grids of frequencies and wavevectors, 96% gave the same result within 3%. In the others the lowest resonance moved by up to 60%, or was found on only one grid.", "The pure crystal was relaxed in each method, at 0 K and with no thermal expansion. HSE06's was relaxed in r²SCAN with the hybrid's change in the forces and stress added, as found in a supercell of 72 atoms.", "Its harmonic force constants come from moving each atom by ±0.02 Å, in r²SCAN in a supercell of 192 atoms. HSE06's and PBEsol's are those, plus the method's own difference from r²SCAN in 72 atoms. Each supercell has one k-point, away from Γ, and a cutoff of 420 eV. The dipoles' long-range part has VASP's Born charges in PBEsol, and the electronic permittivity in r²SCAN from our DFT code. It's multiplied by 1.06 in HSE06 and 0.89 in PBEsol, as fitted to their distant force constants.", "Its third- and fourth-order constants were fitted to the forces in small, randomly shaken supercells, in r²SCAN and in PBEsol. HSE06 has no fit of its own. It takes r²SCAN's, with the third order multiplied by 1.00, the ratio of the two methods' cubic forces in one shaken supercell.", "The conductivity is the lattice's alone, with three-phonon, four-phonon and natural isotope scattering, and is a mean over directions unless one is named. Relaxation times were summed over a mesh of 7,225 wavevectors, except in the three lowest branches, which our own script summed over 6,000 distinct ones that crowd towards Γ. There the three- and four-phonon rates are interpolated, with the three-phonon ones near Γ calculated on meshes two and four times as fine. For longer waves than were calculated, both are taken to fall as the square of the frequency. What the full solution of the Boltzmann equation adds to the relaxation times' result was taken from a mesh of 1,053 wavevectors, and the tunnelling between branches was added."], "known_error": "This method missed our pass mark against measurements at 300 K. For 11 impurities that give few free carriers, r²SCAN's added thermal resistivity is typically off by a factor of 1.6, either way, where the mark was 1.5. The worst three are off by 2.5 to 3, and the conductivity itself typically by 22%. Of 21 pairs of their samples that differ clearly, 15 are in the right order. A twelfth impurity gave no result. No oxide is in that check. It's much worse for dopants that give free carriers. For five in Si, 3C-SiC and GaN, the measured added resistivity is typically four times r²SCAN's, and can be far more, probably because the carriers' own scattering is left out. So these values aren't those of a crystal with that many free carriers. The change in the force constants is cut off beyond the nearest atoms, in every method alike. Against r²SCAN's own forces for a frozen sound wave, on ten dopants, that put the bonds' part of the scattering off by about 10% in the middle of the acoustic band, and by a typical factor of 1.5 (2.7 at worst) at the lowest frequencies tested, either way. Against published calculations of 12 defects, r²SCAN's added resistivity is within 40% for nine. For three shallow dopants it's about two to four times smaller than theirs, which we haven't explained."}, "results": {"r²SCAN": {"mean_conductivity_at_300_K_without_free_carriers_W_per_m_K": {"pure": 47.4, "1e17 per cm³": 47.4, "1e18 per cm³": 47.3, "1e19 per cm³": 46.4, "1e20 per cm³": 39.4, "1e21 per cm³": 21.0}, "defects_per_cm3_that_lower_it_by": {"a tenth": 5.2e+19, "half": 7.2e+20}, "with_1e20_defects_per_cm3": {"fall_at_300_K_percent": 17, "added_thermal_resistivity_at_300_K_m_K_per_kW": 4.3, "conductivity_at_300_K_with_part_of_the_scattering_W_per_m_K": {"the change of mass alone": 43.8, "the change of the bonds alone": 34.5}, "other_conductivities_W_per_m_K": {"across c, at 300 K": {"pure": 41.5, "with_defects": 35.1}, "along c, at 300 K": {"pure": 59.2, "with_defects": 48.2}, "at 200 K": {"pure": 80.8, "with_defects": 60.8}, "at 400 K": {"pure": 33.2, "with_defects": 29.1}, "at 600 K": {"pure": 20.8, "with_defects": 19.1}, "with boundaries that limit free paths to 20 nm, at 300 K": {"pure": 12.1, "with_defects": 10.7}, "with boundaries that limit free paths to 100 nm, at 300 K": {"pure": 23.9, "with_defects": 19.8}, "with boundaries that limit free paths to 1000 nm, at 300 K": {"pure": 37.8, "with_defects": 30.7}}, "below_which_half_of_the_heat_is_carried_by_relaxation_times_at_300_K": {"frequency_THz": {"pure": 3.1}, "free_path_nm": {"pure": 80}}, "mean_scattering_rates_of_phonons_at_300_K_per_ns": {"1.5 THz": {"by_the_defects": 0.82, "by_their_mass_alone": 0.16, "by_their_bonds_alone": 0.74, "in_the_pure_crystal": 15}, "2 THz": {"by_the_defects": 2.5, "by_their_mass_alone": 0.54, "by_their_bonds_alone": 3.3, "in_the_pure_crystal": 26}, "3 THz": {"by_the_defects": 19, "by_their_mass_alone": 3.6, "by_their_bonds_alone": 60, "in_the_pure_crystal": 52}, "4 THz": {"by_the_defects": 37, "by_their_mass_alone": 19, "by_their_bonds_alone": 71, "in_the_pure_crystal": 90}, "6 THz": {"by_the_defects": 59, "by_their_mass_alone": 34, "by_their_bonds_alone": 88, "in_the_pure_crystal": 170}, "8 THz": {"by_the_defects": 80, "by_their_mass_alone": 28, "by_their_bonds_alone": 82, "in_the_pure_crystal": 230}}}, "lowest_resonance": {"frequency_THz": 4.8}, "the_guest's_neighbours": [{"to": "2 O", "distance_Å": 2.09, "stretching_constant_eV_per_Å2": 2.2}, {"to": "4 O", "distance_Å": 2.11, "stretching_constant_eV_per_Å2": 1.7}], "Sn's_neighbours_in_the_pure_crystal": [{"to": "6 O", "distance_Å": 2.07, "stretching_constant_eV_per_Å2": 7.8}], "principal_stiffnesses_against_moving_that_atom_alone_eV_per_Å2": {"Zn": [5.6, 8.2, 11.7], "Sn in the pure crystal": [20.3, 25.1, 33.6]}}, "HSE06": {"mean_conductivity_at_300_K_without_free_carriers_W_per_m_K": {"pure": 47.9, "1e17 per cm³": 47.9, "1e18 per cm³": 47.8, "1e19 per cm³": 46.9, "1e20 per cm³": 40.1, "1e21 per cm³": 21.3}, "defects_per_cm3_that_lower_it_by": {"a tenth": 5.4e+19, "half": 7.4e+20}, "with_1e20_defects_per_cm3": {"fall_at_300_K_percent": 16, "added_thermal_resistivity_at_300_K_m_K_per_kW": 4.1, "conductivity_at_300_K_with_part_of_the_scattering_W_per_m_K": {"the change of mass alone": 44.4, "the change of the bonds alone": 34.9}, "other_conductivities_W_per_m_K": {"across c, at 300 K": {"pure": 41.7, "with_defects": 35.4}, "along c, at 300 K": {"pure": 60.4, "with_defects": 49.4}, "at 200 K": {"pure": 82.1, "with_defects": 62.0}, "at 400 K": {"pure": 33.6, "with_defects": 29.5}, "at 600 K": {"pure": 21.0, "with_defects": 19.4}, "with boundaries that limit free paths to 20 nm, at 300 K": {"pure": 12.4, "with_defects": 10.9}, "with boundaries that limit free paths to 100 nm, at 300 K": {"pure": 24.1, "with_defects": 20.0}, "with boundaries that limit free paths to 1000 nm, at 300 K": {"pure": 38.1, "with_defects": 31.1}}, "below_which_half_of_the_heat_is_carried_by_relaxation_times_at_300_K": {"frequency_THz": {"pure": 3.1}, "free_path_nm": {"pure": 83}}, "mean_scattering_rates_of_phonons_at_300_K_per_ns": {"1.5 THz": {"by_the_defects": 0.81, "by_their_mass_alone": 0.15, "by_their_bonds_alone": 0.75, "in_the_pure_crystal": 14}, "2 THz": {"by_the_defects": 2.5, "by_their_mass_alone": 0.53, "by_their_bonds_alone": 3.4, "in_the_pure_crystal": 25}, "3 THz": {"by_the_defects": 16, "by_their_mass_alone": 3.5, "by_their_bonds_alone": 66, "in_the_pure_crystal": 51}, "4 THz": {"by_the_defects": 36, "by_their_mass_alone": 19, "by_their_bonds_alone": 71, "in_the_pure_crystal": 90}, "6 THz": {"by_the_defects": 59, "by_their_mass_alone": 34, "by_their_bonds_alone": 87, "in_the_pure_crystal": 170}, "8 THz": {"by_the_defects": 84, "by_their_mass_alone": 25, "by_their_bonds_alone": 85, "in_the_pure_crystal": 220}}}, "lowest_resonance": {"frequency_THz": 4.7}, "the_guest's_neighbours": [{"to": "2 O", "distance_Å": 2.09, "stretching_constant_eV_per_Å2": 2.1}, {"to": "4 O", "distance_Å": 2.12, "stretching_constant_eV_per_Å2": 1.5}], "Sn's_neighbours_in_the_pure_crystal": [{"to": "6 O", "distance_Å": 2.06, "stretching_constant_eV_per_Å2": 7.6}], "principal_stiffnesses_against_moving_that_atom_alone_eV_per_Å2": {"Zn": [5.6, 7.7, 11.9], "Sn in the pure crystal": [20.4, 24.5, 33.9]}}, "PBEsol": {"mean_conductivity_at_300_K_without_free_carriers_W_per_m_K": {"pure": 38.6, "1e17 per cm³": 38.6, "1e18 per cm³": 38.5, "1e19 per cm³": 37.8, "1e20 per cm³": 32.5, "1e21 per cm³": 17.6}, "defects_per_cm3_that_lower_it_by": {"a tenth": 5.6e+19, "half": 7.8e+20}, "with_1e20_defects_per_cm3": {"fall_at_300_K_percent": 16, "added_thermal_resistivity_at_300_K_m_K_per_kW": 4.9, "conductivity_at_300_K_with_part_of_the_scattering_W_per_m_K": {"the change of mass alone": 35.9, "the change of the bonds alone": 28.9}, "other_conductivities_W_per_m_K": {"across c, at 300 K": {"pure": 33.7, "with_defects": 28.8}, "along c, at 300 K": {"pure": 48.3, "with_defects": 39.9}, "at 200 K": {"pure": 65.4, "with_defects": 49.9}, "at 400 K": {"pure": 27.1, "with_defects": 23.9}, "at 600 K": {"pure": 16.9, "with_defects": 15.6}, "with boundaries that limit free paths to 20 nm, at 300 K": {"pure": 10.9, "with_defects": 9.65}, "with boundaries that limit free paths to 100 nm, at 300 K": {"pure": 20.7, "with_defects": 17.3}, "with boundaries that limit free paths to 1000 nm, at 300 K": {"pure": 31.4, "with_defects": 25.8}}, "below_which_half_of_the_heat_is_carried_by_relaxation_times_at_300_K": {"frequency_THz": {"pure": 3.0}, "free_path_nm": {"pure": 68}}, "mean_scattering_rates_of_phonons_at_300_K_per_ns": {"1.5 THz": {"by_the_defects": 1.0, "by_their_mass_alone": 0.19, "by_their_bonds_alone": 0.93, "in_the_pure_crystal": 19}, "2 THz": {"by_the_defects": 3.1, "by_their_mass_alone": 0.67, "by_their_bonds_alone": 4.8, "in_the_pure_crystal": 33}, "3 THz": {"by_the_defects": 31, "by_their_mass_alone": 5.6, "by_their_bonds_alone": 61, "in_the_pure_crystal": 65}, "4 THz": {"by_the_defects": 32, "by_their_mass_alone": 22, "by_their_bonds_alone": 68, "in_the_pure_crystal": 110}, "6 THz": {"by_the_defects": 75, "by_their_mass_alone": 23, "by_their_bonds_alone": 98, "in_the_pure_crystal": 170}, "8 THz": {"by_the_defects": 68, "by_their_mass_alone": 41, "by_their_bonds_alone": 76, "in_the_pure_crystal": 310}}}, "lowest_resonance": {"frequency_THz": 5.9}, "the_guest's_neighbours": [{"to": "2 O", "distance_Å": 2.08, "stretching_constant_eV_per_Å2": 2.2}, {"to": "4 O", "distance_Å": 2.11, "stretching_constant_eV_per_Å2": 1.7}], "Sn's_neighbours_in_the_pure_crystal": [{"to": "6 O", "distance_Å": 2.07, "stretching_constant_eV_per_Å2": 7.3}], "principal_stiffnesses_against_moving_that_atom_alone_eV_per_Å2": {"Zn": [5.3, 7.4, 11.4], "Sn in the pure crystal": [18.6, 22.7, 31.2]}}}, "agreement": "At 300 K, 1e20 of these defects per cm³ lower the mean conductivity by 17% in r²SCAN, 16% in HSE06 and 16% in PBEsol. So the methods agree closely on the added resistivity, whose largest value is 1.19 times the smallest. Beside that of the Sn that it replaces, the guest's mean stiffness is 68% lower in r²SCAN, 68% lower in HSE06 and 67% lower in PBEsol. In every method the change of the bonds alone scatters more than that of mass. The lowest resonance is at 4.8 THz in r²SCAN, 4.7 THz in HSE06 and 5.9 THz in PBEsol.", "structure": {"host": {"cell_in_Å": {"r²SCAN": {"a": 4.765, "c": 3.207}, "HSE06": {"a": 4.756, "c": 3.194}, "PBEsol": {"a": 4.772, "c": 3.216}}, "sites_in_r²SCAN": [["Sn", "2a", 0.0, 0.0, 0.0], ["O", "4f", 0.3058, 0.3058, 0.0]], "starting_structure": "a measured one from the Crystallography Open Database"}, "the_guest's_place_in_r²SCAN_as_fractions_of_the_cell": [0.0, 0.0, 0.0], "nearby_atoms_in_r²SCAN_in_Å_from_the_guest_with_x_along_a_and_y_in_the_plane_of_a_and_b": [["Zn", 0.0, 0.0, 0.0], ["O", 1.48, 1.48, 0.0], ["O", -1.47, -1.47, 0.0], ["O", 0.95, -0.95, 1.63], ["O", -0.95, 0.95, 1.63], ["O", 0.95, -0.95, -1.63], ["O", -0.94, 0.95, -1.63], ["Sn", 0.0, 0.0, 3.13], ["Sn", 0.0, 0.0, -3.13]]}, "notes": {"on all the methods": ["These values are for this defect alone, spread at random, with no clusters or precipitates. The higher concentrations may be far more than the crystal can dissolve.", "A charged defect comes with free carriers or with other defects that balance its charge, and their own scattering is left out, as is any heat that carriers conduct. For a shallow dopant, the free carriers can scatter more than the dopant does.", "The charge's pull on the ions is included only within the supercell. In 16 tests in r²SCAN, carrying it on to 11 Å by Coulomb's law typically raised the added resistivity by about 10% (from −4 to +21%), so it's probably a little low here, unless other charges screen that pull. The rates at the lowest frequencies typically rose by half, and at most nearly threefold, while some others fell. In 56 more tests it moved the lowest resonance by over 10% in about a tenth, and at most by a factor of two.", "Spin–orbit coupling is left out.", "In r²SCAN, the added resistivity at 1e20 per cm³ changes by 1.8% without the finest mesh of wavevectors, by relaxation times, and by 15% if the second neighbours' own force constants come from the strain alone. So the change in the bonds reaches far, and some of it probably lies beyond the atoms that were moved.", "The pure crystal's own force constants and scattering rates were calculated once beforehand, in 563 core-hours, which the runs below leave out.", "VASP prints its BRMIX warning once in a charged cell's first, rough run, since that starts from neutral atoms' density. That one is harmless."]}, "run_times": ["r²SCAN relaxation in VASP (72 atoms): 868 s on 16 vCPUs (Intel Xeon).", "r²SCAN force constants in VASP (72 atoms): 1,673 s on 16 vCPUs (Intel Xeon).", "the change in the force constants, and the supercell's stability, 4 runs: 1 to 2 s each on 4 vCPUs (AMD EPYC, Intel Xeon).", "r²SCAN relaxation in VASP (192 atoms): 7,631 s on 32 vCPUs (AMD EPYC).", "r²SCAN force constants in VASP, 3 runs (192 atoms): 2,860 to 4,239 s each on 32 vCPUs (AMD EPYC, Intel Xeon).", "the T-matrix, and the Boltzmann equation in phono3py, 3 runs: 252 to 308 s each on 16 vCPUs (AMD EPYC, Intel Xeon).", "the scattering's phase shifts, for any resonances, 3 runs: 72 to 106 s each on 16 vCPUs (Intel Xeon).", "HSE06 relaxation in VASP (72 atoms): 1,126 s on 32 vCPUs (AMD EPYC).", "HSE06 force constants in VASP, 3 runs (72 atoms): 1,188 to 1,607 s each on 32 vCPUs (AMD EPYC, Intel Xeon).", "PBEsol relaxation in VASP (72 atoms): 200 s on 16 vCPUs (AMD EPYC).", "PBEsol force constants in VASP (72 atoms): 820 s on 16 vCPUs (AMD EPYC)."]}